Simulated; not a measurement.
{"formula": "Cs3Sb2I9", "space_group": "P6_3/mmc", "property": "lattice thermal conductivity", "of": {"temperature_K": 300}, "method": {"name": "the phonons' Boltzmann equation with three-phonon, four-phonon and isotope scattering, and wave-like tunnelling between branches, on forces from r²SCAN+rVV10", "program": "The DFT code, phono3py 4.13 and FourPhonon 1.3, with our own scripts for the force constants", "known_error": "In our tests near 300 K, some in PBEsol, crystals that were too anharmonic for this method or had imaginary modes came out at 0.3 to 4 times the measured value."}, "notes": ["The crystal is taken as perfectly ordered, and any mixing of its elements on one kind of site, as in a solid solution, would usually lower the conductivity, and greatly if their masses differ widely.", "An element's sites are numbered in the order in which the structure lists them.", "Wavevectors q are in the reciprocal axes of the conventional cell.", "The values leave out spin–orbit coupling.", "The remaining notes are on the crystal's structure and ground state.", "The gap of a halide in r²SCAN+rVV10 is typically 25 to 35% too narrow, by our tests.", "With spin–orbit coupling a gap in r²SCAN+rVV10 is usually too narrow, so it needn't be nearer the real one than the gap without."], "caution": "Some of these results are doubtful; see the notes after them.", "structure": {"cell": {"a": 8.324, "c": 20.872}, "sites": [["Cs", "2b", 0, 0, 0.25], ["Cs", "4f", "1/3", "2/3", 0.0791], ["Sb", "4f", "1/3", "2/3", 0.6559], ["I", "6h", 0.493, 0.986, 0.25], ["I", "12k", 0.1646, 0.3292, 0.5813]], "relaxed_in": "r²SCAN+rVV10", "starting_structure": "a calculated one from the Materials Project"}, "values": {"conductivity_W_per_m_K": null}, "ground_state": {"method": "r²SCAN+rVV10", "program": "dft", "energy_above_hull_meV_per_atom": 0, "magnetic_order": "none"}, "notes_on_the_results": {"notes": ["The conductivity isn't settled, since at 300 K the calculated widths of its phonons are on average 18.1% of their frequencies, counting none as over 100%, and we trust this perturbation theory only up to 8%. Without four-phonon scattering, whose calculated rates are unsure once they are so high, the mean width would be 11.1%. The fitted force constants give no imaginary phonon.", "The solution itself came to 0.17 W/(m K), as a mean over directions. That and the figures below may be far off, and count as no values. In our tests, crystals that were too anharmonic mostly came out at 0.4 to 0.9 times their measured conductivities, but CuI at 4 times. The force constants were fitted to the forces in 46 randomly displaced supercells, with Born charges found by perturbation theory with r²SCAN.", "By direction, the solution came to 0.16 W/(m K) in the plane of a and b, and 0.20 along c.", "The heat capacity is 0.92 MJ/(m³ K). In displacements as large as classical thermal motion's, the cubic forces are 26% of the harmonic ones. The strongest bonds set that figure, which says little of a loosely held atom. Over all the modes, most of which carry little heat, the phonons' widths are on average 18.1% of their frequencies, and would be 11.1% without four-phonon scattering. Four-phonon collisions make 29% of the scattering of those that carry the heat.", "Half of the heat is carried by phonons below 31 cm⁻¹, and nine tenths below 161, in a spectrum that reaches 175 and whose widest gap runs from 115 to 131. Half is carried by free paths of over 1.0 nm, in modes that hold 4.5% of the heat capacity. Half is carried by phonons that are faster than 0.94 km/s, and half by those that live longer than 1.2 ps. These medians follow whichever modes still carry the heat, so more scattering can raise them.", "By frequency, in steps of 20 cm⁻¹ from zero, the shares of the heat are 35, 17, 6, 4, 5, 1, 5, 16 and 11%. By branch, counted from the lowest at each wavevector, the first 6 carry 5, 6, 9, 3, 11 and 3%, and the other 78 together 64%.", "These are the 8 modes with the largest shares of the heat on this mesh of 243 wavevectors, each with its number of equivalent wavevectors, its frequency, speed and lifetime, and their joint share: branch 5 at q = (1/9, 0, 0), ×6, 12 cm⁻¹, 2.2 km/s, 9.2 ps, 8.7%; branch 3 at q = (1/9, 0, 1/3), ×12, 10 cm⁻¹, 1.3 km/s, 4.6 ps, 2.8%; branch 2 at q = (1/9, 0, 0), ×6, 6 cm⁻¹, 1.2 km/s, 9.4 ps, 2.6%; branch 3 at q = (2/9, 0, 1/3), ×12, 12 cm⁻¹, 1.4 km/s, 3.0 ps, 1.7%; branch 78 at q = (2/9, 1/9, 1/3), ×24, 148 cm⁻¹, 1.2 km/s, 1.7 ps, 1.2%; branch 2 at q = (1/9, 1/9, 0), ×6, 11 cm⁻¹, 1.3 km/s, 4.6 ps, 1.2%; branch 78 at q = (1/3, 1/9, 1/3), ×24, 148 cm⁻¹, 1.2 km/s, 1.6 ps, 1.1%; branch 10 at q = (2/9, 0, 0), ×6, 22 cm⁻¹, 1.9 km/s, 2.1 ps, 1.1%. The modes nearest Γ also stand for the longer waves that the mesh misses, so their shares, and those of the lowest frequencies, depend on the mesh. The four-phonon rates are sampled at random, so the lifetime and share of a mode that is scattered mostly that way can be far off.", "It would be 20% higher without four-phonon scattering, the same with one isotope of each element, and the same by relaxation times, which treat every collision as resisting the flow. Tunnelling between modes gives 58% of it, or 0.10 W/(m K), which is left out of the shares of the heat above. Our own correction for the longest sound waves, which phono3py's mesh samples poorly, gives 3% of the conductivity. In grains of 100 nm, whose walls scatter every phonon, it is 0.17 W/(m K), or 100% as much. That includes 0.10 W/(m K) of tunnelling, which was calculated again with the walls' scattering added to the modes' widths. Of the heat in those grains, tunnelling aside, half is carried below 36 cm⁻¹ and nine tenths below 162, and the lowest three branches carry 19%. With tunnelling, the conductivity within such a grain is 0.16 W/(m K) along a, 0.16 along b and 0.20 along c. Tunnelling isn't calculated again for the mean values without four-phonon scattering and with one isotope of each element, but is held at 0.10 W/(m K).", "By the fitted force constants, the lowest optical mode at Γ is 9 cm⁻¹, moving the atoms mostly perpendicular to c, with 100% of its kinetic energy on I (62% on I2 and 38% on I1); and the lowest mode of the waves that double the cell, at A, is 5 cm⁻¹, moving the atoms mostly perpendicular to c, with 70% of its kinetic energy on I (53% on I2 and 18% on I1) and 20% on Cs (16% on Cs2). Under 40 cm⁻¹ the fit can be off by tens of cm⁻¹, and can hide a weak instability. A mode can be low because its atoms are heavy, so these shares needn't show which atom is held most loosely.", "At 300 K its phonons are strongly damped. Heat then also shifts their frequencies, which is left out, and can change the value by a third or more.", "In its harmonic spectrum, by frozen waves, a mode at Γ or on the zone's boundary is too soft, beside the calculation's noise, to be sure of its frequency or that it's real.", "The remaining notes are on the crystal's structure and ground state.", "The ground state's band edges weren't searched for again with spin–orbit coupling, so its gap with that may be too wide."]}, "run_times": {"this_property": ["Drawing of randomly displaced supercells: 1 s on 4 vCPUs (AMD EPYC).", "r²SCAN+rVV10 single point, 50 runs: from 13 s (84 atoms, 2 k-points) to 2.6 min (140 atoms, 2 k-points) on 16 vCPUs, summing to 48 min.", "r²SCAN DFPT permittivity and Born charges with their ground state (28 atoms, 32 k-points, further k-points of its own for the field's response): 2.7 min on 16 vCPUs (Intel Xeon).", "phono3py and FourPhonon, phonon Boltzmann transport with three-phonon scattering and randomly sampled four-phonon processes, after a fit of force constants to given forces (28 atoms, 243 three-phonon q-points): 5.0 min on 16 vCPUs (AMD EPYC).", "Together these used 15 vCPU-hours."]}}